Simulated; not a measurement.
{"formula": "MgZr4O9", "space_group": "C2/m", "property": "orbital make-up of the electronic states", "method": {"name": "r²SCAN, with Löwdin's projections of the states", "program": "our DFT code", "known_error": "In our tests on 61 crystals, our DFT code and VASP agreed within 0.05 eV on a centre and 1 point on a share nine times in ten, but another choice of orbitals often changes a share by 10 to 60% of itself, and typically moves a centre by 0.1 eV, or by 0.3 for an early metal's d and 0.7 for a metal's p."}, "notes": ["Our DFT code projects the states on free atoms' orbitals, made orthogonal by Löwdin's method, and our own script averages over energy, so counts and shares are approximate.", "A shell's centre is the mean energy of the middle 80% of its filled states, over all its element's atoms, and its marks are the means around their 10% and 90% points. Its count includes its share of the bonds, so a formally empty shell has one too.", "What a shell has below the lowest energy that is counted, as in the 2s bands of N, O and F, is left out, so its count can be short.", "Energies are from the valence-band top, and states are counted down to −12 eV. A shell may have gaps between its marks, so its centre is a mean and needn't be a level. Weight in a distant band can pull a mark far out, and the centre too.", "The shares of the highest filled and the lowest empty state are means over any states that are degenerate with them. Those within 0.3 eV can differ, since a flatter band nearby can outweigh that state.", "The remaining notes are on the crystal's structure and ground state.", "The gap in r²SCAN is typically 20 to 30% too narrow, by our tests."], "caution": "Some of these results are doubtful; see the notes after them.", "values": {"filled_shells": {"Zr 4d": {"electrons_per_atom": 1.7, "centre_eV": -3.18, "lower_mark_eV": -4.4, "upper_mark_eV": -1.2}, "O 2p": {"electrons_per_atom": 5.0, "centre_eV": -2.14, "lower_mark_eV": -4.1, "upper_mark_eV": -0.6}}, "shares_within_0.3_eV_of_the_valence_band_top_percent": {"O 2p": 95, "Zr 4d": 3, "the rest": 3}, "shares_within_0.3_eV_of_the_conduction_band_bottom_percent": {"Zr 4d": 23, "O 2p": 9, "the rest": 68}, "shares_of_the_highest_filled_state_percent": {"O 2p": 95, "Zr 4d": 3, "the rest": 2}, "shares_of_the_lowest_empty_state_percent": {"Zr 4d": 26, "O 2p": 7, "the rest": 67}}, "structure": {"cell": {"a": 32.286, "b": 3.423, "c": 5.978, "beta": 91.38}, "sites": [["Mg", "2a", 0, 0, 0], ["Mg", "2d", 0, 0.5, 0.5], ["Zr", "4i", 0.0793, 0, 0.679], ["Zr", "4i", 0.1874, 0, 0.3978], ["Zr", "4i", 0.2937, 0, 0.1156], ["Zr", "4i", 0.4003, 0, 0.8212], ["O", "4i", 0.0169, 0, 0.7016], ["O", "4i", 0.0653, 0, 0.0602], ["O", "4i", 0.1226, 0, 0.3966], ["O", "4i", 0.179, 0, 0.7609], ["O", "4i", 0.2289, 0, 0.1201], ["O", "4i", 0.2857, 0, 0.4776], ["O", "4i", 0.3349, 0, 0.8364], ["O", "4i", 0.3946, 0, 0.1773], ["O", "4i", 0.4391, 0, 0.5491]], "relaxed_in": "r²SCAN", "starting_structure": "a calculated one from the Alexandria database"}, "ground_state": {"method": "r²SCAN", "program": "our DFT code", "energy_above_hull_meV_per_atom": 64, "magnetic_order": "none"}, "notes_on_the_results": {"notes": ["The rest of the states lies in shells that aren't named, such as most elements' outer s, or in no orbital, as between the atoms. At the conduction-band bottom it is so large that the named shells are a poor description. Most metals' empty p shells aren't projected on, so their neighbours' counts and shares take in part of that weight."]}, "run_times": {"this_property": ["Our DFT code, r²SCAN single point with density of states (28 atoms, 320 k-points, 2,560-point k-mesh for the density of states): 3.6 min on 16 vCPUs (AMD EPYC)."]}}